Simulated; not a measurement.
{"formula": "C14H16N2O3S", "space_group": "Pc", "property": "spin–orbit splittings at the band edges", "method": {"name": "r²SCAN with spin–orbit coupling", "program": "dft", "known_error": "In our tests on 11 semiconductors with no atom heavier than tellurium, r²SCAN's split-off energies were typically 5% under the measured ones (in Carrier and Wei, arXiv:cond-mat/0403409), while its gaps are usually too narrow, and its spin splittings have had only one test against measurement (Sakano et al., arXiv:1205.3005)."}, "notes": ["The bands, and so the gap, were made self-consistent with spin–orbit coupling, with no atom moved.", "Coordinates of k are in the reciprocal axes of the conventional cell.", "The remaining notes are on the crystal's structure and ground state.", "In a crystal of molecules, the gap in r²SCAN+rVV10 was typically 35 to 45% narrower than by G₀W₀ in our tests."], "values": {"r²SCAN_gap_without_the_coupling_eV": 2.53, "r²SCAN_gap_with_the_coupling_eV": 2.53, "valence_top_at": "zone-boundary point k = (0.5, 0, 0)", "conduction_bottom_at": "zone-boundary point k = (0.5, 0.5, 0)", "valence_spin_splitting_meV": 0, "valence_spin_splitting_coefficient_α_eV_Å": "under 0.05", "conduction_spin_splitting_meV": 0, "conduction_spin_splitting_coefficient_α_eV_Å": "under 0.05"}, "structure": {"cell": {"a": 9.91, "b": 8.811, "c": 8.192, "beta": 109.18}, "sites": [["C", "2a", 0, 0.0175, 0], ["C", "2a", 0.0295, 0.478, 0.3347], ["C", "2a", 0.0998, 0.3314, 0.3054], ["C", "2a", 0.1116, 0.3831, 0.8139], ["C", "2a", 0.1291, 0.0278, 0.6089], ["C", "2a", 0.1608, 0.1623, 0.7151], ["C", "2a", 0.2895, 0.1849, 0.8441], ["C", "2a", 0.4875, 0.2546, 0.478], ["C", "2a", 0.5234, 0.3473, 0.6417], ["C", "2a", 0.6076, 0.0909, 0.3414], ["C", "2a", 0.6287, 0.4762, 0.6501], ["C", "2a", 0.7425, 0.0177, 0.3549], ["C", "2a", 0.7813, 0.4412, 0.7609], ["C", "2a", 0.8667, 0.0571, 0.4767], ["H", "2a", 0.0276, 0.4776, 0.4675], ["H", "2a", 0.0381, 0.2344, 0.3234], ["H", "2a", 0.1059, 0.3269, 0.1749], ["H", "2a", 0.2076, 0.322, 0.3975], ["H", "2a", 0.2216, 0.0433, 0.1217], ["H", "2a", 0.3818, 0.1114, 0.8813], ["H", "2a", 0.4145, 0.1618, 0.4789], ["H", "2a", 0.4232, 0.3924, 0.65], ["H", "2a", 0.4386, 0.324, 0.3625], ["H", "2a", 0.5673, 0.2732, 0.7537], ["H", "2a", 0.6001, 0.4237, 0.2115], ["H", "2a", 0.6257, 0.5139, 0.5217], ["H", "2a", 0.7363, 0.0719, 0.7622], ["H", "2a", 0.8563, 0.421, 0.1086], ["H", "2a", 0.8667, 0.1507, 0.5622], ["H", "2a", 0.9953, 0.1214, 0.9269], ["O", "2a", 0.4937, 0.0637, 0.229], ["O", "2a", 0.6189, 0.1917, 0.4697], ["O", "2a", 0.8089, 0.3551, 0.887], ["N", "2a", 0.0628, 0.2776, 0.7001], ["N", "2a", 0.8827, 0.4809, 0.2216], ["S", "2a", 0.2863, 0.3502, 0.9505]], "relaxed_in": "r²SCAN+rVV10", "starting_structure": "a measured one from the Crystallography Open Database"}, "ground_state": {"method": "r²SCAN+rVV10", "program": "dft", "energy_above_hull_meV_per_atom": 202, "magnetic_order": "none"}, "notes_on_the_results": {"notes": ["Without the coupling, neither edge is a threefold level that lies clear of the other bands, so no split-off energy is given.", "Spins at the valence edge: the band's two branches lie within 1 meV of each other. Near the zone-boundary point k = (0.5, 0, 0) they have no splitting that is linear in k, or one with a coefficient under 0.05 eV Å.", "Spins at the conduction edge: the band's two branches lie within 1 meV of each other. Near the zone-boundary point k = (0.5, 0.5, 0) they have no splitting that is linear in k, or one with a coefficient under 0.05 eV Å.", "The remaining notes are on the crystal's structure and ground state.", "Its volume ends 6% smaller than in the measured structure from which it began. The calculation leaves out thermal and zero-point expansion."]}, "run_times": {"this_property": ["r²SCAN single point, 2 runs (72 atoms): 14 s (16 k-points) and 49 s (60 k-points) on 16 vCPUs (Intel Xeon).", "r²SCAN single point with band energies, 2 runs (72 atoms, 16 k-points): 9 s (bands at 17 k-points) and 17 s (bands at 47 k-points) on 16 vCPUs (AMD EPYC).", "r²SCAN+SOC single point with band energies (72 atoms, 16 k-points, with a search for the band edges over many further k-points): 6.3 min on 16 vCPUs (Intel Xeon).", "Together these used 2.1 vCPU-hours."]}}